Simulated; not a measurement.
{"formula": "Sc3NiIr2", "space_group": "P4/mmm", "property": "relaxed structure and formation energy", "method": {"name": "r²SCAN", "program": "our DFT code", "known_error": "On alloys and other crystals with few anions or none in our tests, it missed measured formation enthalpies by 0.05 eV per atom and volumes by 1.5% on average. Its competing phases and elements may have used any of our builds. Put on one zero, their energies agreed within 0.13 meV per atom in nine of ten, but about one magnetic run in fifty ended in another state."}, "notes": ["A learned potential took the relaxation's first steps, and DFT finished it. No distortion of lower symmetry was looked for, except any that an order of spins or orbitals brings, so the crystal may be unstable against one.", "The values with spin–orbit coupling rest on a further run, with no atom moved. All the others leave it out. In our tests on six compounds, our DFT code and VASP differed by 0.01 eV per atom on average in the coupling's effect on the formation energy.", "The hull is built from a list of measured and predicted phases of these elements, in the same method. Most of those were relaxed by a learned potential and then loosely by DFT, which in a few left the potential's cell as it was.", "In our tests the cohesive energies of 22 transition metals missed by 0.4 eV per atom on average, and a compound carries its elements' errors in proportion.", "The states at the Fermi level are averaged over about 0.1 eV.", "A label such as Sc1 counts that element's sites, in the structure's order.", "The formation energy is relative to hcp Sc (ferromagnetic in r²SCAN, unlike the real metal; the moments lower that metal by about 40 meV per Sc atom), ferromagnetic fcc Ni and fcc Ir."], "structure": {"cell": {"a": 3.162, "c": 9.773}, "sites": [["Sc", "1a", 0, 0, 0], ["Sc", "2g", 0, 0, 0.3372], ["Ni", "1d", 0.5, 0.5, 0.5], ["Ir", "2h", 0.5, 0.5, 0.1705]], "relaxed_in": "r²SCAN", "before_relaxation": {"source": "a calculated one from the Alexandria database", "space_group": "P4/mmm", "cell": {"a": 3.143, "c": 10.082}, "sites": [["Sc", "1a", 0, 0, 0], ["Sc", "2g", 0, 0, 0.3368], ["Ni", "1d", 0.5, 0.5, 0.5], ["Ir", "2h", 0.5, 0.5, 0.1703]]}}, "values": {"formation_energy_eV_per_atom": -0.905, "energy_above_hull_meV_per_atom": 20, "cohesive_energy_eV_per_atom": 6.07, "band_gap_eV": 0.0, "states_at_fermi_level_per_eV_per_atom": 0.45, "unenhanced_sommerfeld_coefficient_mJ_per_K2_per_mol_of_atoms": 1.05, "density_g_per_cm3": 9.82, "volume_Å3_per_atom": 16.28, "magnetic_order": "none", "formation_energy_with_spin_orbit_eV_per_atom": -0.891, "band_gap_with_spin_orbit_eV": 0.0, "states_at_fermi_level_with_spin_orbit_per_eV_per_atom": 0.46, "dimensions_of_bonding": 3, "is_polar": false, "nearest_neighbours_Å": {"Sc–Ni": 2.74, "Sc–Ir": 2.77}, "neighbours": {"Sc1": "8 Ir at 2.79 Å and 6 Sc (4 at 3.16 and 2 at 3.30 Å)", "Sc2": "4 Ni at 2.74 Å, 4 Ir at 2.77 Å and 6 Sc (4 at 3.16, 1 at 3.18 and 1 at 3.30 Å)", "Ni": "8 Sc at 2.74 Å, 4 Ni at 3.16 Å and 2 Ir at 3.22 Å", "Ir": "8 Sc (4 at 2.77 and 4 at 2.79 Å), 4 Ir at 3.16 Å and 1 Ni at 3.22 Å"}, "lowest_mixture_of_other_formulas": [{"formula": "Sc2NiIr", "space_group": "Fm-3m", "share_of_atoms": 0.667, "formation_energy_eV_per_atom": -0.826, "structure_is_from": "the Materials Project"}, {"formula": "ScIr", "space_group": "Pm-3m", "share_of_atoms": 0.333, "formation_energy_eV_per_atom": -1.122, "structure_is_from": "the Materials Project"}], "energy_above_that_mixture_meV_per_atom": 20}, "notes_on_the_results": {"notes": ["Another structure of this formula, one built by analogy with a form of Sc₃NiPt₂, in space group P-3m1, lies 18 meV per atom below the crystal. That structure has a formation energy of −0.923 eV per atom and 16.3 Å³ per atom, and is listed with 12 atoms in its primitive cell. On its own mesh of k-points, that structure's gap is zero in r²SCAN.", "No lower state came from starting with parallel or opposed spins. The first, coarse run had moments, which died in the relaxation."]}, "run_times": {"relaxation_and_ground_state": ["The learned potential PET-OMat, first guess at the structure, which DFT may not use (6 atoms): 9 s on 4 vCPUs (AMD EPYC).", "Our DFT code, r²SCAN single point, 12 runs: from 9 s (6 atoms, 100 k-points, spin-polarised) to 54 s (12 atoms, 200 k-points, spin-polarised, light settings) on 4 vCPUs (Intel Xeon), summing to 4.8 min.", "Our DFT code, r²SCAN relaxation, 3 runs (6 atoms, 5 steps): from 6 s (392 k-points, spin-polarised) to 14 s (968 k-points) on 16 vCPUs, summing to 26 s.", "Our DFT code, r²SCAN single point with band energies (6 atoms, 486 k-points, bands at 234 k-points): 42 s on 4 vCPUs (Intel Xeon).", "Our DFT code, r²SCAN single point with density of states (6 atoms, 243 k-points, 1,944-point k-mesh for the density of states): 16 s on 4 vCPUs (Intel Xeon).", "Our DFT code, r²SCAN+SOC single point with density of states (6 atoms, 243 k-points, 1,944-point k-mesh for the density of states): 7 s on 16 vCPUs (AMD EPYC).", "Together these used 33 vCPU-minutes."]}}